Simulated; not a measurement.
{"material": "amorphous Sc₀.₈Y₀.₂O₁.₅ on Si", "family": "amorphous insulators on silicon, germanium and other cubic channels", "design": {"channel": "Si", "host": "Sc", "guest": "Y", "share": 0.2, "nitrogen": 0}, "what": "one periodic stack of amorphous Sc₀.₈Y₀.₂O₁.₅ and Si(001), with two interfaces", "formula": "Sc37Y9O85Si88", "method": "A stack is periodic, with two abrupt interfaces on Si(001), and has no native oxide, interlayer, hydrogen or fixed charge. The insulator has just enough extra anions to take the electrons of the faces' cut bonds. The insulator was melted and quenched between the faces by the learned potential PET-MAD, with every mass set to 25 u, under restraints that keep the channel whole, its back bonds free of anions, the anions apart and the film unpolarised. Then r²SCAN relaxed it for up to about eight steps at one k-point, with the channel's inner planes held, and lined up the two sides by the potentials at their atoms. The insulator's edges are medians over 6 cells of the glass alone, which PET-MAD quenched and r²SCAN relaxed. They are from PBE0 with 1/ε∞ of exact exchange, in one snapshot of PET-MAD's zero-point and 300 K vibrations. The channel's edges are HSE06's at r²SCAN's lattice, with the valence edge raised as spin–orbit coupling raises r²SCAN's. The code is our DFT code, but for the channel's lattice and spin–orbit shift and the glass's ε∞, which are VASP's.", "check_against_measurements": {"summary": "This method failed its check, against internal photoemission from one group on 12 channels and photoemission from seven groups on silicon. Between channels, a change in the insulator's conduction edge over the channel's valence edge was 0.68 eV off (root mean square), where 0.5 was allowed and predicting no change gives 0.70. A change of insulator was 0.69 eV off for electrons, against 0.64, and 0.87 for holes, against 0.92. Without silica, both were about twice as far off as predicting no change. Against internal photoemission, the conduction edges of insulators other than silica lay 0.5 eV too low on silicon, on average, and 0.5 eV too high on germanium. Barriers for holes were 0.7 eV too high on average, and Al₂O₃'s and HfO₂'s on silicon 0.9 to 2.3 eV too high. Nine of the alloy channels weren't compared, SiGe among them. The channel's gap, which the barrier for electrons subtracts, is unchecked, as are the density, the permittivity and the bonds.", "properties": {}}, "caveats": ["The potential feels no long-range field, and it sets where the ions near the interface end up, and so the interface's dipole. Melting eight pairs again in r²SCAN moved their mean barriers by up to 0.7 eV, and the standard errors leave that out.", "A stack has a gap if r²SCAN gives it over 0.3 eV at its one k-point. The others are averaged in, and the mean is unsound if they are the majority.", "By our own rule, a cell is partly crystallised if its cations' strongest Bragg peak is over half a perfect crystal's. Glassy ones have 0.15 to 0.4 of it, and some lie between.", "The hybrid's gaps of these glasses can miss those of real films by about 2 eV either way. Silica's is 9.9 eV against a measured 8.9 (Afanas'ev and Stesmans, 2000)."], "against_photoemission": "This very pair wasn't compared. In the check's Sc₂O₃ on Si, the insulator's conduction edge over the channel's valence edge is 0.33 eV below one group's measured value, and the barrier for holes is 0.51 eV above what follows from that group's gap of the insulator. This design may miss by another amount.", "this_stack": {"electron_barrier_ev": 1.813, "hole_barrier_ev": 3.024, "r2scan_gap_at_one_k_point_ev": 1.206}, "mean_of_all_stacks": {"electron_barrier_ev": 1.715, "hole_barrier_ev": 3.122, "percent_with_a_gap": 100.0}, "partly_crystallised": false, "strongest_bragg_peak_of_the_cations": 0.282, "mean_atom_of_the_channel_faces": {"bonds_to_insulator_anions": 2.0, "bonds_to_insulator_cations": 0.0, "bonds_along_the_face": 0.0, "share_with_under_four_bonds": 0.0}, "largest_force_left_ev_angstrom": 0.063, "quench_ps": 13.8, "structure_from_learned_potential": {"lattice_angstrom": [[10.88, 0.0, 0.0], [0.0, 10.88, 0.0], [0.0, 0.0, 30.664]], "sites_fractional": [["Si", 0.9861, 0.9677, 0.4433], ["Si", 0.271, 0.278, 0.4456], ["Si", 0.9743, 0.4874, 0.4496], ["Si", 0.2708, 0.7838, 0.4468], ["Si", 0.4826, 0.9806, 0.44], ["Si", 0.7727, 0.2693, 0.4489], ["Si", 0.4773, 0.487, 0.4463], ["Si", 0.7745, 0.7625, 0.4457], ["Si", 0.1233, 0.3832, 0.4034], ["Si", 0.3735, 0.1295, 0.3999], ["Si", 0.1274, 0.8718, 0.3977], ["Si", 0.3706, 0.6287, 0.4025], ["Si", 0.6256, 0.3756, 0.4037], ["Si", 0.8785, 0.1248, 0.4034], ["Si", 0.6252, 0.8655, 0.4004], ["Si", 0.8755, 0.6224, 0.3997], ["Si", 0.0022, 0.251, 0.3574], ["Si", 0.2496, 0.0036, 0.3549], ["Si", 0.0009, 0.7457, 0.3547], ["Si", 0.2469, 0.504, 0.3565], ["Si", 0.503, 0.2516, 0.3562], ["Si", 0.7492, 0.0007, 0.3572], ["Si", 0.4991, 0.746, 0.3555], ["Si", 0.7473, 0.4989, 0.3561], ["Si", 0.125, 0.125, 0.3105], ["Si", 0.375, 0.375, 0.3105], ["Si", 0.125, 0.625, 0.3105], ["Si", 0.375, 0.875, 0.3105], ["Si", 0.625, 0.125, 0.3105], ["Si", 0.875, 0.375, 0.3105], ["Si", 0.625, 0.625, 0.3105], ["Si", 0.875, 0.875, 0.3105], ["Si", 0.0, 0.0, 0.2661], ["Si", 0.25, 0.25, 0.2661], ["Si", 0.0, 0.5, 0.2661], ["Si", 0.25, 0.75, 0.2661], ["Si", 0.5, 0.0, 0.2661], ["Si", 0.75, 0.25, 0.2661], ["Si", 0.5, 0.5, 0.2661], ["Si", 0.75, 0.75, 0.2661], ["Si", 0.125, 0.375, 0.2218], ["Si", 0.375, 0.125, 0.2218], ["Si", 0.125, 0.875, 0.2218], ["Si", 0.375, 0.625, 0.2218], ["Si", 0.625, 0.375, 0.2218], ["Si", 0.875, 0.125, 0.2218], ["Si", 0.625, 0.875, 0.2218], ["Si", 0.875, 0.625, 0.2218], ["Si", 0.0, 0.25, 0.1774], ["Si", 0.25, 0.0, 0.1774], ["Si", 0.0, 0.75, 0.1774], ["Si", 0.25, 0.5, 0.1774], ["Si", 0.5, 0.25, 0.1774], ["Si", 0.75, 0.0, 0.1774], ["Si", 0.5, 0.75, 0.1774], ["Si", 0.75, 0.5, 0.1774], ["Si", 0.125, 0.125, 0.1331], ["Si", 0.375, 0.375, 0.1331], ["Si", 0.125, 0.625, 0.1331], ["Si", 0.375, 0.875, 0.1331], ["Si", 0.625, 0.125, 0.1331], ["Si", 0.875, 0.375, 0.1331], ["Si", 0.625, 0.625, 0.1331], ["Si", 0.875, 0.875, 0.1331], ["Si", 0.0037, 0.9961, 0.0907], ["Si", 0.2564, 0.2436, 0.0872], ["Si", 0.0003, 0.5015, 0.0887], ["Si", 0.2495, 0.7505, 0.0862], ["Si", 0.4972, 0.0021, 0.0847], ["Si", 0.7479, 0.2517, 0.0881], ["Si", 0.4998, 0.5007, 0.0872], ["Si", 0.7478, 0.7521, 0.0887], ["Si", 0.1285, 0.3739, 0.0471], ["Si", 0.3748, 0.1238, 0.0345], ["Si", 0.1217, 0.8778, 0.042], ["Si", 0.3724, 0.6231, 0.041], ["Si", 0.6306, 0.3803, 0.0411], ["Si", 0.8748, 0.1173, 0.0493], ["Si", 0.6252, 0.8742, 0.042], ["Si", 0.8748, 0.628, 0.0445], ["Si", 0.0057, 0.2365, 0.0075], ["Si", 0.2034, 0.0284, 0.9926], ["Si", 0.9775, 0.7683, 0.9986], ["Si", 0.2658, 0.4719, 0.9982], ["Si", 0.4903, 0.2804, 0.9942], ["Si", 0.7762, 0.981, 0.0012], ["Si", 0.5171, 0.7314, 0.9977], ["Si", 0.7341, 0.5327, 0.9965], ["O", 0.3713, 0.3034, 0.5867], ["O", 0.7353, 0.0622, 0.9608], ["Sc", 0.101, 0.8441, 0.9073], ["O", 0.9893, 0.7245, 0.5647], ["Sc", 0.8402, 0.6346, 0.5426], ["Sc", 0.4313, 0.3492, 0.9011], ["O", 0.0009, 0.4502, 0.8909], ["O", 0.224, 0.8668, 0.7847], ["O", 0.2872, 0.1734, 0.7515], ["O", 0.3396, 0.0214, 0.6557], ["Sc", 0.2561, 0.9248, 0.5422], ["Sc", 0.8598, 0.0196, 0.8426], ["O", 0.4967, 0.5255, 0.5968], ["Sc", 0.4496, 0.4952, 0.804], ["Sc", 0.3118, 0.8941, 0.8416], ["O", 0.9213, 0.0269, 0.6179], ["Sc", 0.1973, 0.9019, 0.658], ["Y", 0.7623, 0.2199, 0.9216], ["O", 0.6939, 0.1136, 0.867], ["Sc", 0.1206, 0.4854, 0.7827], ["O", 0.2652, 0.4356, 0.8197], ["Y", 0.5533, 0.1366, 0.5371], ["Sc", 0.4323, 0.4526, 0.5402], ["O", 0.1501, 0.9703, 0.8595], ["Y", 0.9276, 0.2835, 0.7301], ["Y", 0.8029, 0.5641, 0.8717], ["O", 0.8732, 0.0855, 0.7128], ["O", 0.2622, 0.5401, 0.5641], ["O", 0.6692, 0.7236, 0.7424], ["Sc", 0.547, 0.3358, 0.6184], ["Sc", 0.5786, 0.385, 0.7174], ["O", 0.9402, 0.8634, 0.8712], ["O", 0.761, 0.724, 0.5926], ["O", 0.9301, 0.5209, 0.692], ["O", 0.1175, 0.3584, 0.7323], ["O", 0.7299, 0.2173, 0.4962], ["O", 0.7502, 0.6948, 0.4913], ["Y", 0.0066, 0.7784, 0.8079], ["Sc", 0.7263, 0.0838, 0.7546], ["O", 0.3769, 0.3785, 0.9796], ["O", 0.2163, 0.7623, 0.4964], ["O", 0.9725, 0.9698, 0.7836], ["Sc", 0.1461, 0.04, 0.7743], ["O", 0.7211, 0.2842, 0.7362], ["Sc", 0.3298, 0.7515, 0.7484], ["O", 0.1553, 0.0756, 0.573], ["O", 0.6617, 0.4541, 0.6608], ["O", 0.6318, 0.4695, 0.7794], ["O", 0.8028, 0.5147, 0.949], ["O", 0.1832, 0.5034, 0.9553], ["O", 0.6259, 0.6497, 0.8661], ["O", 0.2565, 0.4993, 0.6604], ["O", 0.0268, 0.707, 0.9529], ["O", 0.5082, 0.5491, 0.4925], ["O", 0.3783, 0.376, 0.4645], ["Sc", 0.8804, 0.4376, 0.6375], ["Sc", 0.6698, 0.3012, 0.8089], ["Sc", 0.3086, 0.1366, 0.6081], ["O", 0.0317, 0.4067, 0.6053], ["Y", 0.8115, 0.5853, 0.7508], ["O", 0.2485, 0.8109, 0.5906], ["Sc", 0.3128, 0.2434, 0.8161], ["O", 0.2633, 0.7505, 0.6828], ["Sc", 0.1397, 0.1335, 0.8871], ["O", 0.9297, 0.3062, 0.9687], ["O", 0.4047, 0.5277, 0.8897], ["O", 0.4664, 0.7763, 0.9516], ["O", 0.7915, 0.8798, 0.6687], ["O", 0.9604, 0.7328, 0.7385], ["O", 0.5566, 0.0407, 0.479], ["Sc", 0.6292, 0.7578, 0.8085], ["O", 0.3708, 0.8925, 0.4611], ["O", 0.4691, 0.2726, 0.6757], ["Sc", 0.1301, 0.6458, 0.5365], ["O", 0.7853, 0.4783, 0.5787], ["O", 0.706, 0.9424, 0.8029], ["O", 0.8174, 0.6782, 0.8134], ["O", 0.4929, 0.3259, 0.8393], ["Sc", 0.6444, 0.6077, 0.621], ["O", 0.1953, 0.9774, 0.9428], ["Sc", 0.4668, 0.7063, 0.8924], ["O", 0.8748, 0.3775, 0.4636], ["Sc", 0.5575, 0.0355, 0.8348], ["O", 0.4984, 0.8607, 0.8518], ["O", 0.6207, 0.625, 0.9864], ["O", 0.0311, 0.8012, 0.6584], ["Y", 0.3524, 0.659, 0.6263], ["O", 0.9329, 0.4261, 0.7869], ["O", 0.2071, 0.2314, 0.49], ["Sc", 0.7716, 0.3038, 0.5532], ["O", 0.4562, 0.8813, 0.7317], ["O", 0.0808, 0.6107, 0.8314], ["O", 0.2775, 0.2614, 0.8892], ["O", 0.3941, 0.033, 0.5585], ["O", 0.6321, 0.0361, 0.6977], ["O", 0.5758, 0.3365, 0.5473], ["Sc", 0.8989, 0.8385, 0.6149], ["O", 0.8751, 0.8726, 0.455], ["Sc", 0.0839, 0.6455, 0.6955], ["Sc", 0.0725, 0.1502, 0.5202], ["Y", 0.4386, 0.0775, 0.7162], ["O", 0.5347, 0.7227, 0.6518], ["O", 0.1842, 0.2396, 0.6434], ["O", 0.6742, 0.1883, 0.6006], ["Y", 0.2022, 0.5432, 0.8803], ["O", 0.8428, 0.1868, 0.7999], ["O", 0.4393, 0.6766, 0.7959], ["O", 0.1114, 0.1487, 0.9848], ["O", 0.3691, 0.0689, 0.8329], ["Sc", 0.6128, 0.8362, 0.6966], ["O", 0.0589, 0.9963, 0.4887], ["O", 0.8827, 0.2617, 0.6553], ["O", 0.8773, 0.8759, 0.9855], ["O", 0.0094, 0.554, 0.4962], ["O", 0.7714, 0.3658, 0.862], ["O", 0.5669, 0.1473, 0.7804], ["Sc", 0.9458, 0.3012, 0.8392], ["O", 0.4084, 0.4167, 0.7453], ["O", 0.2565, 0.7504, 0.8844], ["O", 0.1862, 0.62, 0.7473], ["O", 0.9468, 0.1571, 0.885], ["O", 0.12, 0.9852, 0.7109], ["O", 0.9403, 0.2258, 0.5547], ["Sc", 0.776, 0.0841, 0.6551], ["Sc", 0.2783, 0.3374, 0.7062], ["Sc", 0.0152, 0.1922, 0.6152], ["O", 0.1202, 0.2021, 0.8221], ["Sc", 0.9494, 0.9096, 0.7127], ["O", 0.5552, 0.2673, 0.9456], ["Sc", 0.9926, 0.4781, 0.9519], ["Sc", 0.2098, 0.4044, 0.6093]]}, "structure_after_r2scan": {"lattice_angstrom": [[10.88, 0.0, 0.0], [0.0, 10.88, 0.0], [0.0, 0.0, 30.664]], "sites_fractional": [["Si", 0.9892, 0.9668, 0.4439], ["Si", 0.2696, 0.2781, 0.4448], ["Si", 0.9744, 0.4869, 0.4481], ["Si", 0.2713, 0.7846, 0.4456], ["Si", 0.4829, 0.9816, 0.4386], ["Si", 0.7731, 0.2698, 0.4474], ["Si", 0.4774, 0.4863, 0.4457], ["Si", 0.7765, 0.7644, 0.4452], ["Si", 0.1239, 0.3836, 0.4026], ["Si", 0.3728, 0.1305, 0.3996], ["Si", 0.1274, 0.8719, 0.3973], ["Si", 0.3721, 0.629, 0.4023], ["Si", 0.6258, 0.3763, 0.4033], ["Si", 0.8807, 0.1246, 0.4039], ["Si", 0.6267, 0.8666, 0.4004], ["Si", 0.8754, 0.6236, 0.3994], ["Si", 0.0023, 0.2509, 0.357], ["Si", 0.2499, 0.0037, 0.3545], ["Si", 0.001, 0.746, 0.3542], ["Si", 0.2482, 0.5045, 0.356], ["Si", 0.5027, 0.2521, 0.3558], ["Si", 0.7507, 0.0007, 0.3571], ["Si", 0.5004, 0.7471, 0.3552], ["Si", 0.7478, 0.4994, 0.3557], ["Si", 0.125, 0.125, 0.3105], ["Si", 0.375, 0.375, 0.3105], ["Si", 0.125, 0.625, 0.3105], ["Si", 0.375, 0.875, 0.3105], ["Si", 0.625, 0.125, 0.3105], ["Si", 0.875, 0.375, 0.3105], ["Si", 0.625, 0.625, 0.3105], ["Si", 0.875, 0.875, 0.3105], ["Si", 0.0, 0.0, 0.2661], ["Si", 0.25, 0.25, 0.2661], ["Si", 0.0, 0.5, 0.2661], ["Si", 0.25, 0.75, 0.2661], ["Si", 0.5, 0.0, 0.2661], ["Si", 0.75, 0.25, 0.2661], ["Si", 0.5, 0.5, 0.2661], ["Si", 0.75, 0.75, 0.2661], ["Si", 0.125, 0.375, 0.2218], ["Si", 0.375, 0.125, 0.2218], ["Si", 0.125, 0.875, 0.2218], ["Si", 0.375, 0.625, 0.2218], ["Si", 0.625, 0.375, 0.2218], ["Si", 0.875, 0.125, 0.2218], ["Si", 0.625, 0.875, 0.2218], ["Si", 0.875, 0.625, 0.2218], ["Si", 0.0, 0.25, 0.1774], ["Si", 0.25, 0.0, 0.1774], ["Si", 0.0, 0.75, 0.1774], ["Si", 0.25, 0.5, 0.1774], ["Si", 0.5, 0.25, 0.1774], ["Si", 0.75, 0.0, 0.1774], ["Si", 0.5, 0.75, 0.1774], ["Si", 0.75, 0.5, 0.1774], ["Si", 0.125, 0.125, 0.1331], ["Si", 0.375, 0.375, 0.1331], ["Si", 0.125, 0.625, 0.1331], ["Si", 0.375, 0.875, 0.1331], ["Si", 0.625, 0.125, 0.1331], ["Si", 0.875, 0.375, 0.1331], ["Si", 0.625, 0.625, 0.1331], ["Si", 0.875, 0.875, 0.1331], ["Si", 0.0039, 0.9959, 0.0906], ["Si", 0.2558, 0.2434, 0.0872], ["Si", 0.0003, 0.5012, 0.0888], ["Si", 0.2496, 0.7501, 0.0862], ["Si", 0.4971, 0.0018, 0.0849], ["Si", 0.7481, 0.2514, 0.0883], ["Si", 0.4992, 0.5007, 0.0872], ["Si", 0.7471, 0.7522, 0.0887], ["Si", 0.1266, 0.3729, 0.0469], ["Si", 0.3735, 0.1227, 0.0342], ["Si", 0.1211, 0.8758, 0.0417], ["Si", 0.3712, 0.622, 0.0407], ["Si", 0.6292, 0.379, 0.0411], ["Si", 0.8745, 0.1172, 0.0494], ["Si", 0.6241, 0.8741, 0.0419], ["Si", 0.8736, 0.6261, 0.0446], ["Si", 0.0054, 0.2346, 0.0071], ["Si", 0.2025, 0.0271, 0.9931], ["Si", 0.9743, 0.7671, 0.9989], ["Si", 0.2636, 0.4707, 0.9982], ["Si", 0.4882, 0.28, 0.9946], ["Si", 0.776, 0.9808, 0.0017], ["Si", 0.5167, 0.7302, 0.998], ["Si", 0.7317, 0.5309, 0.9971], ["O", 0.3659, 0.3081, 0.5879], ["O", 0.7336, 0.0621, 0.9613], ["Sc", 0.0974, 0.8422, 0.9087], ["O", 0.9878, 0.7192, 0.565], ["Sc", 0.8378, 0.6323, 0.5418], ["Sc", 0.4288, 0.3475, 0.9014], ["O", 0.9966, 0.4485, 0.8909], ["O", 0.2253, 0.8649, 0.7856], ["O", 0.287, 0.1648, 0.752], ["O", 0.3351, 0.023, 0.656], ["Sc", 0.2489, 0.9319, 0.5401], ["Sc", 0.8575, 0.0156, 0.8438], ["O", 0.4933, 0.5246, 0.5961], ["Sc", 0.446, 0.488, 0.8009], ["Sc", 0.3067, 0.893, 0.8434], ["O", 0.9225, 0.0212, 0.6186], ["Sc", 0.1934, 0.9026, 0.6576], ["Y", 0.7602, 0.2192, 0.9223], ["O", 0.6922, 0.1087, 0.868], ["Sc", 0.1206, 0.482, 0.7809], ["O", 0.2632, 0.4304, 0.8183], ["Y", 0.5543, 0.1304, 0.5365], ["Sc", 0.427, 0.4505, 0.5395], ["O", 0.1447, 0.9689, 0.8604], ["Y", 0.924, 0.2766, 0.7302], ["Y", 0.7974, 0.5593, 0.8728], ["O", 0.8717, 0.0777, 0.7133], ["O", 0.2589, 0.5403, 0.5625], ["O", 0.6714, 0.7185, 0.7422], ["Sc", 0.5444, 0.3335, 0.6171], ["Sc", 0.5766, 0.377, 0.7159], ["O", 0.9366, 0.859, 0.8722], ["O", 0.7586, 0.7221, 0.5915], ["O", 0.9295, 0.5149, 0.6909], ["O", 0.1156, 0.3489, 0.7321], ["O", 0.7271, 0.2185, 0.4946], ["O", 0.7492, 0.6954, 0.4906], ["Y", 0.9997, 0.7721, 0.8092], ["Sc", 0.7258, 0.0762, 0.7553], ["O", 0.3743, 0.3771, 0.9793], ["O", 0.2162, 0.7639, 0.4954], ["O", 0.9689, 0.9638, 0.7847], ["Sc", 0.1413, 0.0329, 0.7751], ["O", 0.7169, 0.2741, 0.7356], ["Sc", 0.3286, 0.7491, 0.7481], ["O", 0.1516, 0.0856, 0.5721], ["O", 0.6604, 0.4487, 0.6596], ["O", 0.6283, 0.4611, 0.7777], ["O", 0.7976, 0.5079, 0.9491], ["O", 0.1805, 0.5016, 0.9551], ["O", 0.6213, 0.6452, 0.8657], ["O", 0.2268, 0.5248, 0.6556], ["O", 0.0216, 0.7047, 0.953], ["O", 0.5072, 0.5467, 0.4925], ["O", 0.3774, 0.3759, 0.4632], ["Sc", 0.8756, 0.4304, 0.6374], ["Sc", 0.6656, 0.2951, 0.8086], ["Sc", 0.3072, 0.1393, 0.6079], ["O", 0.025, 0.3936, 0.6038], ["Y", 0.8146, 0.581, 0.7502], ["O", 0.244, 0.8199, 0.5896], ["Sc", 0.3098, 0.2385, 0.8175], ["O", 0.267, 0.756, 0.6823], ["Sc", 0.1362, 0.1322, 0.888], ["O", 0.9295, 0.3027, 0.9678], ["O", 0.4002, 0.5249, 0.8899], ["O", 0.4652, 0.7748, 0.9517], ["O", 0.7921, 0.872, 0.6689], ["O", 0.9619, 0.7257, 0.7395], ["O", 0.5574, 0.0376, 0.4785], ["Sc", 0.6262, 0.7514, 0.8079], ["O", 0.3704, 0.8941, 0.4595], ["O", 0.4672, 0.2646, 0.6742], ["Sc", 0.1281, 0.6463, 0.5345], ["O", 0.7819, 0.4756, 0.5781], ["O", 0.7039, 0.9364, 0.8041], ["O", 0.8145, 0.6713, 0.814], ["O", 0.4889, 0.3227, 0.8389], ["Sc", 0.6424, 0.6041, 0.6199], ["O", 0.1965, 0.9751, 0.943], ["Sc", 0.4634, 0.702, 0.8929], ["O", 0.8759, 0.3767, 0.463], ["Sc", 0.5561, 0.0291, 0.8361], ["O", 0.4929, 0.8535, 0.8508], ["O", 0.6212, 0.6258, 0.9856], ["O", 0.0311, 0.7957, 0.6583], ["Y", 0.3488, 0.666, 0.6236], ["O", 0.9317, 0.4203, 0.786], ["O", 0.2043, 0.2338, 0.4895], ["Sc", 0.7673, 0.3027, 0.5515], ["O", 0.4595, 0.8761, 0.7321], ["O", 0.0813, 0.6047, 0.8293], ["O", 0.272, 0.2646, 0.8892], ["O", 0.3892, 0.0371, 0.5575], ["O", 0.633, 0.0295, 0.6975], ["O", 0.5696, 0.3314, 0.547], ["Sc", 0.8988, 0.8333, 0.6148], ["O", 0.8776, 0.8733, 0.4567], ["Sc", 0.0936, 0.6363, 0.6919], ["Sc", 0.0657, 0.155, 0.5184], ["Y", 0.4413, 0.0691, 0.716], ["O", 0.534, 0.7203, 0.6507], ["O", 0.1844, 0.242, 0.645], ["O", 0.6736, 0.1871, 0.6002], ["Y", 0.1982, 0.5378, 0.8798], ["O", 0.8401, 0.1817, 0.8002], ["O", 0.4421, 0.6687, 0.793], ["O", 0.1102, 0.1466, 0.984], ["O", 0.3679, 0.0678, 0.8367], ["Sc", 0.6139, 0.83, 0.6962], ["O", 0.0658, 0.9952, 0.4893], ["O", 0.8807, 0.2547, 0.656], ["O", 0.8758, 0.8755, 0.9851], ["O", 0.0092, 0.5535, 0.4949], ["O", 0.7679, 0.3613, 0.8613], ["O", 0.5652, 0.139, 0.7813], ["Sc", 0.9432, 0.2987, 0.8391], ["O", 0.4049, 0.4069, 0.7426], ["O", 0.2499, 0.747, 0.8845], ["O", 0.1917, 0.6131, 0.745], ["O", 0.9442, 0.1544, 0.8849], ["O", 0.1161, 0.981, 0.7116], ["O", 0.9313, 0.2183, 0.5547], ["Sc", 0.7768, 0.0804, 0.6552], ["Sc", 0.2734, 0.3111, 0.7074], ["Sc", 0.0141, 0.1896, 0.6143], ["O", 0.118, 0.1979, 0.8224], ["Sc", 0.9477, 0.8993, 0.7129], ["O", 0.5531, 0.2665, 0.9458], ["Sc", 0.9893, 0.4765, 0.9525], ["Sc", 0.2026, 0.408, 0.609]]}, "definitions": "The barrier for holes is the channel's valence edge less the insulator's, and that for electrons is the insulator's conduction edge less the channel's. By our own rule, the glass's valence edge passes over one filled level for every 20 anions, which in oxides usually puts it 0.2 to 0.7 eV under the highest, and with nitrogen can put it further. Its conduction edge passes over up to as many empty levels that are spread over fewer than ten atoms.", "run_times": ["r²SCAN and HSE06 on the channel's crystal in our DFT code (8 atoms): 26 s on 16 vCPUs (Intel Xeon).", "melt, quench and vibrations of the glass with PET-MAD, 6 runs (100 atoms): 1,062 to 2,041 s each on 4 vCPUs (AMD EPYC, Intel Xeon).", "r²SCAN relaxation of the glass in our DFT code, 6 runs (100 atoms): 71 to 405 s each on 16 vCPUs (AMD EPYC, Intel Xeon).", "levels of the glass in our DFT code, once with HSE06 and twice with dielectric-dependent PBE0, 6 runs (100 atoms): 217 to 459 s each on 16 vCPUs (AMD EPYC, Intel Xeon).", "melt and quench of the insulator on the channel with PET-MAD, 10 runs (219 atoms): 789 to 1,139 s each on 16 vCPUs (AMD EPYC).", "r²SCAN relaxation of the stack in our DFT code, 10 runs (219 atoms): 99 to 180 s each on 16 vCPUs (AMD EPYC, Intel Xeon)."]}